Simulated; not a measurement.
{"formula": "C18H14Cl2PdS2", "space_group": "P-1", "property": "effective masses", "method": {"name": "r²SCAN+rVV10 without spin–orbit coupling or phonons, as the bare bands' conductivity masses, averaged over each edge's carriers at 300 K", "program": "The DFT code and BoltzTraP2 26.3.1"}, "notes": ["A carrier's mass is the harmonic mean over directions.", "The distance to the next band is the least at one k-point, among the states within 0.1 eV of the edge.", "A density-of-states mass gives the effective density of states at 300 K, and can lie under the conductivity mass where a band isn't parabolic.", "Values are capped at 50 mₑ. A heavier mass is only rough, and the interpolation's noise can make it far too light.", "Coordinates of k are in the reciprocal axes of the conventional cell.", "The remaining notes are on the crystal's structure and ground state.", "In a crystal of molecules, the gap in r²SCAN+rVV10 was typically 35 to 45% narrower than by G₀W₀ in our tests."], "values": {"electron_mass_mₑ": 18, "electron_masses_by_direction_mₑ": {"at 9° from [101]": 11, "at 17° from [1−1−1]": 19, "at 11° from [11−1]": 40}, "electron_density_of_states_mass_mₑ": 9.1, "effective_density_of_conduction_states_at_300_K_per_cm3": 6.9e+20, "conduction_bottom_at": "zone-boundary point k = (0, 0.5, 0)", "distance_to_the_next_conduction_band_eV": 0.0, "hole_mass_mₑ": 26, "hole_masses_by_direction_mₑ": {"at 4° from [1−10]": 11, "at 7° from [11−1]": "over 50", "at 14° from c": "over 50"}, "hole_density_of_states_mass_mₑ": 9.8, "effective_density_of_valence_states_at_300_K_per_cm3": 7.7e+20, "valence_top_at": "zone-boundary point k = (0.5, 0, 0)", "distance_to_the_next_valence_band_eV": 0.19}, "structure": {"cell": {"a": 9.773, "b": 10.174, "c": 10.493, "alpha": 76.73, "beta": 62.38, "gamma": 67.93}, "sites": [["Pd", "2i", 0.1588, 0.3529, 0.4862], ["C", "2i", 0.1258, 0.2447, 0.1065], ["C", "2i", 0.1527, 0.3131, 0.9702], ["C", "2i", 0.1576, 0.2923, 0.2008], ["C", "2i", 0.1945, 0.9402, 0.3458], ["C", "2i", 0.2059, 0.4315, 0.9304], ["C", "2i", 0.2033, 0.8747, 0.8541], ["C", "2i", 0.2195, 0.4057, 0.1571], ["C", "2i", 0.2402, 0.4782, 0.0233], ["C", "2i", 0.2425, 0.0444, 0.3647], ["C", "2i", 0.2738, 0.7898, 0.739], ["C", "2i", 0.2855, 0.8579, 0.9379], ["C", "2i", 0.2974, 0.8009, 0.3323], ["C", "2i", 0.3908, 0.0111, 0.372], ["C", "2i", 0.4267, 0.6899, 0.7063], ["C", "2i", 0.4398, 0.7598, 0.9056], ["C", "2i", 0.4456, 0.7666, 0.3392], ["C", "2i", 0.4898, 0.3224, 0.2116], ["C", "2i", 0.4926, 0.8713, 0.3585], ["H", "2i", 0.0771, 0.1566, 0.1408], ["H", "2i", 0.0771, 0.966, 0.3441], ["H", "2i", 0.0861, 0.9555, 0.8767], ["H", "2i", 0.1264, 0.2778, 0.8962], ["H", "2i", 0.219, 0.4879, 0.8266], ["H", "2i", 0.2117, 0.8014, 0.6721], ["H", "2i", 0.2312, 0.9217, 0.0292], ["H", "2i", 0.2584, 0.72, 0.3199], ["H", "2i", 0.283, 0.5695, 0.9932], ["H", "2i", 0.3911, 0.1562, 0.6368], ["H", "2i", 0.4256, 0.0929, 0.3887], ["H", "2i", 0.4828, 0.6253, 0.6153], ["H", "2i", 0.4756, 0.3425, 0.6676], ["H", "2i", 0.5029, 0.7496, 0.9708], ["S", "2i", 0.1007, 0.2199, 0.3834], ["S", "2i", 0.2889, 0.4501, 0.2654], ["Cl", "2i", 0.0377, 0.2366, 0.7081], ["Cl", "2i", 0.2194, 0.495, 0.585]], "relaxed_in": "r²SCAN+rVV10", "starting_structure": "a measured one from the Crystallography Open Database"}, "ground_state": {"method": "r²SCAN+rVV10", "program": "dft", "energy_above_hull_meV_per_atom": 158, "magnetic_order": "none"}, "notes_on_the_results": {"notes": ["Holes, whose edge lies at the zone-boundary point k = (0.5, 0, 0): 11.0 mₑ at 4° from [1−10], 58 at 7° from [11−1] and 110 at 14° from c, with a harmonic mean of 25.6. Their density-of-states mass, with all bands and valleys, is 9.80 mₑ. At the edge's own wavevector, the next band lies 0.32 eV lower. Among the states within 0.1 eV of the edge, that vertical distance falls to about 0.19 eV."], "on_the_method": {"known_error": "We have no test on crystals of molecules or on bands as narrow as its electrons' and holes', whose masses depend strongly on the functional, and whose real carriers often hop as small polarons."}}, "run_times": {"this_property": ["r²SCAN+rVV10 single point with band energies, 5 runs (74 atoms, 18 k-points): from 10 s (bands at 1 k-point) to 75 s (bands at 320 k-points) on 16 vCPUs, summing to 4.1 min.", "BoltzTraP2, band interpolation and Boltzmann transport (74 atoms, 8 bands, 170 irreducible k-points): 3 s on 4 vCPUs (Intel Xeon).", "Together these used 66 vCPU-minutes."]}}